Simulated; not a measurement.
{"formula": "La2Pd4Ga3", "space_group": "Cmce", "property": "plasma frequency and Fermi velocity", "method": {"name": "r²SCAN", "program": "The DFT code and BoltzTraP2 26.3.1", "known_error": "In our tests on 28 metals, its plasma frequencies missed the measured ones by 13% in the median and were mostly too high, most of all in the magnets Fe and FeSn, at 1.7 and 2.6 times the measured."}, "notes": ["BoltzTraP2 interpolated the bands from 1881 irreducible k-points. The sums over the Fermi surface are at 300 K, without spin–orbit coupling. The plasma frequency is Drude's, unscreened. All electrons are taken to have one mean free path λ, which isn't calculated. Correlations that make electrons heavier are left out."], "structure": {"cell": {"a": 5.744, "b": 15.9, "c": 7.563}, "sites": [["La", "8f", 0, 0.1096, 0.4195], ["Pd", "8e", 0.25, 0.4336, 0.25], ["Pd", "8f", 0, 0.1824, 0.0169], ["Ga", "4a", 0, 0, 0], ["Ga", "8e", 0.25, 0.2691, 0.25]], "relaxed_in": "r²SCAN", "starting_structure": "a calculated one from the Alexandria database"}, "values": {"plasma_frequency_eV": 2.5, "rms_fermi_velocity_1e5_m_per_s": 2.54, "resistivity_times_mean_free_path_1e-16_ohm_m2": 23.1, "lowest_plasma_frequency_eV": 2.35, "highest_plasma_frequency_eV": 2.61, "resistivity_times_mean_free_path_along_best_axis_1e-16_ohm_m2": 20.7, "resistivity_times_mean_free_path_along_worst_axis_1e-16_ohm_m2": 25.9}, "ground_state": {"method": "r²SCAN", "program": "dft", "energy_above_hull_meV_per_atom": 38, "magnetic_order": "none"}, "notes_on_the_results": {"notes": ["The plasma frequency is 2.61 eV along a, 2.54 along c and 2.35 along b, with a root mean square of 2.50. On their own k-mesh, these sums have 0.71 states per eV and atom at the Fermi level.", "The resistivity times λ is 20.7 × 10⁻¹⁶ Ω m² along a, 23.3 along c and 25.9 along b, with a harmonic mean of 23.1."]}, "run_times": {"this_property": ["r²SCAN single point with band energies, 11 runs (18 atoms, 144 k-points): from 17 s (bands at 50 k-points) to 71 s (bands at 627 k-points) on 16 vCPUs (AMD EPYC), summing to 10 min.", "BoltzTraP2, band interpolation and Boltzmann transport, 5 runs (18 atoms, 7 bands): from 2 s (50 irreducible k-points) to 20 s (1,881 irreducible k-points) on 4 vCPUs (AMD EPYC), summing to 32 s.", "Together these used 2.7 vCPU-hours."]}}